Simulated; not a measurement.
{"formula": "CaCuGe2O6", "space_group": "P2_1/c", "property": "magnetic ordering temperature, exchange couplings and magnons", "method": {"name": "r²SCAN+U (U = 3 eV on Cu) fit to collinear orders' energies, with a classical Monte Carlo", "program": "The DFT code and UppASD 6.0.2", "known_error": "Our tests had too few crystals with such spins to give its error."}, "notes": ["These values belong to the calculated collinear order, which may well not be the real one, and another order would have others.", "The couplings are from the energies of collinear orders, with the relaxed crystal held. 14 runs were made, in cells of up to 80 atoms. The k-meshes have 12 to 20 points.", "Without a U, this fit gave KCuF₃ five times its measured temperature, so with spins on Cu its temperatures may be far too high.", "The model leaves out anisotropy, which can hold a collinear order against a small gain.", "The Curie–Weiss temperature is much rougher than an ordering temperature, and can have the wrong sign where couplings compete.", "A coupling's neighbours are the number of such pairs that an atom of its first site has, on average.", "With the same couplings, quantum spins S would have mean-field and Curie–Weiss temperatures (S + 1)/S times as large as these classical ones.", "With a U the couplings and magnons may still be too strong. Classical spins order too low, which can hide that in the temperature.", "The remaining notes are on the crystal's structure and ground state.", "In our tests on ten oxides and oxychlorides of divalent Cu, the gap in r²SCAN with a U missed measured ones by 0.4 eV on average, and was from 1.0 too narrow to 0.4 too wide.", "r²SCAN+U can choose the wrong magnetic order, or give one to a crystal that really has none."], "caution": "Some of these results are doubtful; see the notes after them.", "structure": {"cell": {"a": 10.125, "b": 9.215, "c": 5.192, "beta": 104.03}, "sites": [["Ca", "4e", 0.2146, 0.0462, 0.0283], ["Cu", "4e", 0.2742, 0.662, 0.03], ["Ge", "4e", 0.0076, 0.1487, 0.4182], ["Ge", "4e", 0.45, 0.1508, 0.6557], ["O", "4e", 0.0648, 0.5229, 0.8267], ["O", "4e", 0.1002, 0.2507, 0.6957], ["O", "4e", 0.1597, 0.68, 0.2783], ["O", "4e", 0.351, 0.0137, 0.7287], ["O", "4e", 0.3735, 0.6373, 0.7589], ["O", "4e", 0.398, 0.1915, 0.3088]], "relaxed_in": "r²SCAN+U (U = 3 eV on Cu)", "starting_structure": "a measured one from the Crystallography Open Database"}, "values": {"neel_temperature_K": null, "mean_field_temperature_K": null, "curie_weiss_temperature_K": -3.9, "model_keeps_the_order": false, "magnon_bandwidth_meV": null, "mean_spins_with_what_they_induce_μB": {"Cu": 1.0}, "chief_couplings": [{"pair": "Cu–Cu", "distance_Å": 3.06, "neighbours": 2, "spins": "parallel", "J_meV": 0.64}, {"pair": "Cu–Cu", "distance_Å": 5.19, "neighbours": 2, "spins": "parallel", "J_meV": 0.04}, {"pair": "Cu–Cu", "distance_Å": 5.53, "neighbours": 1, "spins": "opposed", "J_meV": -2.48}, {"pair": "Cu–Cu", "distance_Å": 6.24, "neighbours": 1, "spins": "opposed", "J_meV": -0.07}, {"pair": "Cu–Cu", "distance_Å": 7.26, "neighbours": 2, "spins": "opposed", "J_meV": 0.09}]}, "measured": ["Measurements find no magnetic order, down to 4.2 K, by magnetic susceptibility (with a spin-singlet ground state; quoted by Valentí et al., arXiv:cond-mat/0202310, 2002)."], "ground_state": {"method": "r²SCAN+U", "program": "dft", "energy_above_hull_meV_per_atom": 26, "magnetic_order": "antiferromagnetic"}, "notes_on_the_results": {"notes": ["They are fitted to E = −Σ J e·e over pairs of unit vectors, so a positive J favours parallel spins. There are 7 couplings, out to 7.3 Å, which take in those of longer bonds. Of the couplings, 2 are too small to tell from none, and taken as none. The fit misses the energies by 0.01 meV per spin, where those energies span 3.9 meV per spin. One of the orders lies 0.11 meV per spin below the calculated order.", "All of one atom's couplings add up to: Cu +3.74 meV. In such a sum each counts as positive where it favours this order. In the model, parallel spins lie 2.4 meV per spin above this order, with the structure held.", "Cooled in UppASD, the model ends in another collinear order, 0.11 meV per spin below this order. That gain is 5.3% of the cooled state's energy. In that state the Cu–Cu pairs at 6.24 Å that are opposed in this order have a mean cosine of +1.00, and the Cu–Cu pairs at 7.26 Å that are opposed in this order have a mean cosine of +1.00.", "In a classical Monte Carlo (UppASD) the cooled state orders at 6.2 K, against 15 K in mean field. Since that state isn't the collinear order that was calculated, neither of its temperatures is given as a value."]}, "run_times": {"this_property": ["r²SCAN+U single point, 14 runs (spin-polarised): from 16 s (40 atoms, 20 k-points) to 42 s (80 atoms, 12 k-points) on 16 vCPUs (AMD EPYC), summing to 7.3 min.", "UppASD, classical Heisenberg Monte Carlo temperature scan with the model's ground state (4 spins and 16 couplings per cell, supercells of some thousands of spins): 39 s on 16 vCPUs (AMD EPYC).", "Together these used 2.1 vCPU-hours."]}}